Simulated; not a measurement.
{"material": "amorphous Zr₀.₉P₀.₁O₂.₀₅ on 4H-SiC", "family": "amorphous insulators on GaN and silicon carbide", "design": {"channel": "4H-SiC", "host": "Zr", "guest": "P", "share": 0.1, "nitrogen": 0}, "what": "one periodic stack of amorphous Zr₀.₉P₀.₁O₂.₀₅ and 4H-SiC(0001), with two interfaces", "formula": "Zr31C120H24O84P4Si120", "method": "Quenched from the melt with the learned potential PET-MAD, and partly relaxed in r²SCAN with the channel's inner planes held. The barriers use this stack's line-up, HSE06 edges for the channel, and dielectric-dependent PBE0 edges for the vibrating glass. The channel is two mirrored halves, whose backs are capped with hydrogen and face each other across a gap.", "check_against_measurements": {"summary": "Barriers for holes were compared with 18 photoemission values from three groups, mostly of simple oxides on GaN. A change of insulator within one group's values was 0.63 eV off, against 1.03 eV for predicting no change, but among the metal oxides alone it was hardly better than predicting no change. Barriers for electrons failed the same check (1.6 eV off, no better than no change), and oxynitrides, the interface's own dipole and the other properties are unchecked.", "properties": {"barrier for holes": {"bar": "missed, with an error in a change of 0.63 eV, where 0.5 was allowed and predicting no change gives 1.03", "least_change_taken_as_resolved": "0.65 eV"}}, "failed": {"barrier for electrons": "an error in a change of 1.63 eV, against a bar of 0.50 and 1.60 for predicting no change"}}, "known_limit": "Against 12 measured cases on GaN and SiC, ten of this method's conduction edges were within about 0.8 eV, as often high as low. MgO's was about 3 eV too low, and that of an oxide of Al and Ti 1.5 eV too high. So a change in the barrier for electrons between insulators was no better than predicting none.", "caveats": ["By our own rule, a cell is partly crystallised if its cations' strongest Bragg peak is over half a perfect crystal's. Glassy ones have 0.15 to 0.4 of it, and some lie between.", "The hybrid's gaps of these glasses can miss those of real films by about 2 eV either way. Silica's is 9.9 eV against a measured 8.9 (Afanas'ev and Stesmans, 2000), and MgO's barriers on GaN are 2.3 eV for holes and 0.1 for electrons, against a measured 1.2 and 2.8 (Supardan and colleagues, 2019)."], "quench_ps": 13.8, "partly_crystallised": false, "strongest_bragg_peak_of_the_cations": 0.248, "barriers_ev": {"electrons": 0.366, "holes": 2.292}, "r2scan_gap_at_one_k_point_ev": 2.747, "largest_force_left_ev_angstrom": 0.209, "structure_from_learned_potential": {"lattice_angstrom": [[9.228, 5.328, 0.0], [-9.228, 5.328, 0.0], [0.0, 0.0, 46.179]], "sites_fractional": [["Si", 0.0027, 0.5046, 0.5938], ["Si", 0.1666, 0.8376, 0.5942], ["Si", 0.9996, 0.002, 0.5935], ["Si", 0.1656, 0.3343, 0.5949], ["Si", 0.335, 0.6674, 0.5938], ["Si", 0.3354, 0.169, 0.5945], ["Si", 0.4998, 0.5013, 0.5928], ["Si", 0.6674, 0.8364, 0.5935], ["Si", 0.5001, 0.0018, 0.5937], ["Si", 0.6675, 0.3365, 0.5934], ["Si", 0.8343, 0.6689, 0.5936], ["Si", 0.8339, 0.1684, 0.592], ["C", 0.1698, 0.6717, 0.5803], ["C", 0.3334, 0.0018, 0.5802], ["C", 0.1675, 0.1688, 0.5808], ["C", 0.3321, 0.5, 0.5803], ["C", 0.5, 0.8347, 0.58], ["C", 0.5, 0.3349, 0.5797], ["C", 0.6674, 0.6685, 0.5801], ["C", 0.834, 0.0009, 0.5792], ["C", 0.666, 0.1685, 0.58], ["C", 0.8351, 0.5028, 0.58], ["C", 0.0003, 0.8354, 0.5802], ["C", 0.002, 0.337, 0.58], ["Si", 0.1675, 0.6679, 0.5393], ["Si", 0.3331, 0.0001, 0.5393], ["Si", 0.1669, 0.1672, 0.5395], ["Si", 0.3326, 0.4997, 0.5392], ["Si", 0.4997, 0.8335, 0.5391], ["Si", 0.4997, 0.3333, 0.539], ["Si", 0.6668, 0.6669, 0.5391], ["Si", 0.8334, 0.9998, 0.5387], ["Si", 0.6662, 0.1669, 0.539], ["Si", 0.8337, 0.5005, 0.5391], ["Si", 0.0001, 0.8336, 0.5391], ["Si", 0.0008, 0.3343, 0.5391], ["C", 0.1667, 0.5, 0.5254], ["C", 0.3333, 0.8333, 0.5254], ["C", 0.1667, 1.0, 0.5254], ["C", 0.3333, 0.3333, 0.5254], ["C", 0.5, 0.6667, 0.5254], ["C", 0.5, 0.1667, 0.5254], ["C", 0.6667, 0.5, 0.5254], ["C", 0.8333, 0.8333, 0.5254], ["C", 0.6667, 1.0, 0.5254], ["C", 0.8333, 0.3333, 0.5254], ["C", 0.0, 0.6667, 0.5254], ["C", 0.0, 0.1667, 0.5254], ["Si", 0.1667, 0.5, 0.4844], ["Si", 0.3333, 0.8333, 0.4844], ["Si", 0.1667, 1.0, 0.4844], ["Si", 0.3333, 0.3333, 0.4844], ["Si", 0.5, 0.6667, 0.4844], ["Si", 0.5, 0.1667, 0.4844], ["Si", 0.6667, 0.5, 0.4844], ["Si", 0.8333, 0.8333, 0.4844], ["Si", 0.6667, 1.0, 0.4844], ["Si", 0.8333, 0.3333, 0.4844], ["Si", 0.0, 0.6667, 0.4844], ["Si", 0.0, 0.1667, 0.4844], ["C", 0.1667, 0.6667, 0.4707], ["C", 0.3333, 0.0, 0.4707], ["C", 0.1667, 0.1667, 0.4707], ["C", 0.3333, 0.5, 0.4707], ["C", 0.5, 0.8333, 0.4707], ["C", 0.5, 0.3333, 0.4707], ["C", 0.6667, 0.6667, 0.4707], ["C", 0.8333, 0.0, 0.4707], ["C", 0.6667, 0.1667, 0.4707], ["C", 0.8333, 0.5, 0.4707], ["C", 0.0, 0.8333, 0.4707], ["C", 0.0, 0.3333, 0.4707], ["Si", 0.1667, 0.6667, 0.4298], ["Si", 0.3333, 0.0, 0.4298], ["Si", 0.1667, 0.1667, 0.4298], ["Si", 0.3333, 0.5, 0.4298], ["Si", 0.5, 0.8333, 0.4298], ["Si", 0.5, 0.3333, 0.4298], ["Si", 0.6667, 0.6667, 0.4298], ["Si", 0.8333, 0.0, 0.4298], ["Si", 0.6667, 0.1667, 0.4298], ["Si", 0.8333, 0.5, 0.4298], ["Si", 0.0, 0.8333, 0.4298], ["Si", 0.0, 0.3333, 0.4298], ["C", 1.0, 0.5, 0.4163], ["C", 0.1667, 0.8333, 0.4163], ["C", 0.0, 0.0, 0.4163], ["C", 0.1667, 0.3333, 0.4163], ["C", 0.3333, 0.6667, 0.4163], ["C", 0.3333, 0.1667, 0.4163], ["C", 0.5, 0.5, 0.4163], ["C", 0.6667, 0.8333, 0.4163], ["C", 0.5, 1.0, 0.4163], ["C", 0.6667, 0.3333, 0.4163], ["C", 0.8333, 0.6667, 0.4163], ["C", 0.8333, 0.1667, 0.4163], ["Si", 1.0, 0.5, 0.3753], ["Si", 0.1667, 0.8333, 0.3753], ["Si", 0.0, 0.0, 0.3753], ["Si", 0.1667, 0.3333, 0.3753], ["Si", 0.3333, 0.6667, 0.3753], ["Si", 0.3333, 0.1667, 0.3753], ["Si", 0.5, 0.5, 0.3753], ["Si", 0.6667, 0.8333, 0.3753], ["Si", 0.5, 1.0, 0.3753], ["Si", 0.6667, 0.3333, 0.3753], ["Si", 0.8333, 0.6667, 0.3753], ["Si", 0.8333, 0.1667, 0.3753], ["C", 0.1667, 0.6667, 0.3617], ["C", 0.3333, 0.0, 0.3617], ["C", 0.1667, 0.1667, 0.3617], ["C", 0.3333, 0.5, 0.3617], ["C", 0.5, 0.8333, 0.3617], ["C", 0.5, 0.3333, 0.3617], ["C", 0.6667, 0.6667, 0.3617], ["C", 0.8333, 0.0, 0.3617], ["C", 0.6667, 0.1667, 0.3617], ["C", 0.8333, 0.5, 0.3617], ["C", 0.0, 0.8333, 0.3617], ["C", 0.0, 0.3333, 0.3617], ["H", 0.1667, 0.6667, 0.3385], ["H", 0.3333, 0.0, 0.3385], ["H", 0.1667, 0.1667, 0.3385], ["H", 0.3333, 0.5, 0.3385], ["H", 0.5, 0.8333, 0.3385], ["H", 0.5, 0.3333, 0.3385], ["H", 0.6667, 0.6667, 0.3385], ["H", 0.8333, 0.0, 0.3385], ["H", 0.6667, 0.1667, 0.3385], ["H", 0.8333, 0.5, 0.3385], ["H", 0.0, 0.8333, 0.3385], ["H", 0.0, 0.3333, 0.3385], ["Si", 0.0026, 0.5019, 0.9996], ["Si", 0.165, 0.8367, 0.0006], ["Si", 0.9953, 0.9972, 0.9998], ["Si", 0.1682, 0.3323, 0.9991], ["Si", 0.332, 0.6718, 0.0009], ["Si", 0.3314, 0.1685, 0.9986], ["Si", 0.503, 0.5071, 0.9988], ["Si", 0.6655, 0.8403, 0.001], ["Si", 0.4969, 0.0022, 0.0008], ["Si", 0.6666, 0.3366, 0.998], ["Si", 0.8351, 0.6683, 0.9992], ["Si", 0.8342, 0.1665, 0.9986], ["C", 0.1656, 0.6691, 0.0141], ["C", 0.3315, 0.0037, 0.0138], ["C", 0.1647, 0.1648, 0.013], ["C", 0.3343, 0.5027, 0.0127], ["C", 0.4986, 0.8365, 0.0145], ["C", 0.4998, 0.3372, 0.012], ["C", 0.6686, 0.6713, 0.0128], ["C", 0.8328, 0.0025, 0.0142], ["C", 0.668, 0.1703, 0.0124], ["C", 0.8331, 0.5003, 0.0127], ["C", 0.9975, 0.8335, 0.014], ["C", 0.0011, 0.334, 0.0123], ["Si", 0.1664, 0.667, 0.0546], ["Si", 0.3328, 0.0009, 0.0545], ["Si", 0.1664, 0.166, 0.0541], ["Si", 0.3336, 0.5002, 0.0541], ["Si", 0.4998, 0.834, 0.0549], ["Si", 0.4999, 0.334, 0.0538], ["Si", 0.6672, 0.6673, 0.0542], ["Si", 0.8334, 0.0006, 0.0546], ["Si", 0.6674, 0.1678, 0.0539], ["Si", 0.8331, 0.4997, 0.054], ["Si", 0.9993, 0.8332, 0.0545], ["Si", 0.0001, 0.3332, 0.0539], ["C", 0.1667, 0.5, 0.068], ["C", 0.3333, 0.8333, 0.068], ["C", 0.1667, 1.0, 0.068], ["C", 0.3333, 0.3333, 0.068], ["C", 0.5, 0.6667, 0.068], ["C", 0.5, 0.1667, 0.068], ["C", 0.6667, 0.5, 0.068], ["C", 0.8333, 0.8333, 0.068], ["C", 0.6667, 1.0, 0.068], ["C", 0.8333, 0.3333, 0.068], ["C", 0.0, 0.6667, 0.068], ["C", 0.0, 0.1667, 0.068], ["Si", 0.1667, 0.5, 0.109], ["Si", 0.3333, 0.8333, 0.109], ["Si", 0.1667, 1.0, 0.109], ["Si", 0.3333, 0.3333, 0.109], ["Si", 0.5, 0.6667, 0.109], ["Si", 0.5, 0.1667, 0.109], ["Si", 0.6667, 0.5, 0.109], ["Si", 0.8333, 0.8333, 0.109], ["Si", 0.6667, 1.0, 0.109], ["Si", 0.8333, 0.3333, 0.109], ["Si", 0.0, 0.6667, 0.109], ["Si", 0.0, 0.1667, 0.109], ["C", 0.1667, 0.6667, 0.1227], ["C", 0.3333, 0.0, 0.1227], ["C", 0.1667, 0.1667, 0.1227], ["C", 0.3333, 0.5, 0.1227], ["C", 0.5, 0.8333, 0.1227], ["C", 0.5, 0.3333, 0.1227], ["C", 0.6667, 0.6667, 0.1227], ["C", 0.8333, 0.0, 0.1227], ["C", 0.6667, 0.1667, 0.1227], ["C", 0.8333, 0.5, 0.1227], ["C", 0.0, 0.8333, 0.1227], ["C", 0.0, 0.3333, 0.1227], ["Si", 0.1667, 0.6667, 0.1636], ["Si", 0.3333, 0.0, 0.1636], ["Si", 0.1667, 0.1667, 0.1636], ["Si", 0.3333, 0.5, 0.1636], ["Si", 0.5, 0.8333, 0.1636], ["Si", 0.5, 0.3333, 0.1636], ["Si", 0.6667, 0.6667, 0.1636], ["Si", 0.8333, 0.0, 0.1636], ["Si", 0.6667, 0.1667, 0.1636], ["Si", 0.8333, 0.5, 0.1636], ["Si", 0.0, 0.8333, 0.1636], ["Si", 0.0, 0.3333, 0.1636], ["C", 1.0, 0.5, 0.1771], ["C", 0.1667, 0.8333, 0.1771], ["C", 0.0, 0.0, 0.1771], ["C", 0.1667, 0.3333, 0.1771], ["C", 0.3333, 0.6667, 0.1771], ["C", 0.3333, 0.1667, 0.1771], ["C", 0.5, 0.5, 0.1771], ["C", 0.6667, 0.8333, 0.1771], ["C", 0.5, 1.0, 0.1771], ["C", 0.6667, 0.3333, 0.1771], ["C", 0.8333, 0.6667, 0.1771], ["C", 0.8333, 0.1667, 0.1771], ["Si", 1.0, 0.5, 0.2181], ["Si", 0.1667, 0.8333, 0.2181], ["Si", 0.0, 0.0, 0.2181], ["Si", 0.1667, 0.3333, 0.2181], ["Si", 0.3333, 0.6667, 0.2181], ["Si", 0.3333, 0.1667, 0.2181], ["Si", 0.5, 0.5, 0.2181], ["Si", 0.6667, 0.8333, 0.2181], ["Si", 0.5, 1.0, 0.2181], ["Si", 0.6667, 0.3333, 0.2181], ["Si", 0.8333, 0.6667, 0.2181], ["Si", 0.8333, 0.1667, 0.2181], ["C", 0.1667, 0.6667, 0.2318], ["C", 0.3333, 0.0, 0.2318], ["C", 0.1667, 0.1667, 0.2318], ["C", 0.3333, 0.5, 0.2318], ["C", 0.5, 0.8333, 0.2318], ["C", 0.5, 0.3333, 0.2318], ["C", 0.6667, 0.6667, 0.2318], ["C", 0.8333, 0.0, 0.2318], ["C", 0.6667, 0.1667, 0.2318], ["C", 0.8333, 0.5, 0.2318], ["C", 0.0, 0.8333, 0.2318], ["C", 0.0, 0.3333, 0.2318], ["H", 0.1667, 0.6667, 0.2549], ["H", 0.3333, 0.0, 0.2549], ["H", 0.1667, 0.1667, 0.2549], ["H", 0.3333, 0.5, 0.2549], ["H", 0.5, 0.8333, 0.2549], ["H", 0.5, 0.3333, 0.2549], ["H", 0.6667, 0.6667, 0.2549], ["H", 0.8333, 0.0, 0.2549], ["H", 0.6667, 0.1667, 0.2549], ["H", 0.8333, 0.5, 0.2549], ["H", 0.0, 0.8333, 0.2549], ["H", 0.0, 0.3333, 0.2549], ["Zr", 0.3149, 0.5237, 0.8782], ["O", 0.3856, 0.9707, 0.811], ["O", 0.4789, 0.4808, 0.739], ["O", 0.1707, 0.6666, 0.8071], ["O", 0.28, 0.3108, 0.8802], ["O", 0.9622, 0.1781, 0.7289], ["Zr", 0.6672, 0.4933, 0.6565], ["Zr", 0.0204, 0.1745, 0.8721], ["Zr", 0.103, 0.0938, 0.715], ["O", 0.2383, 0.6519, 0.8583], ["O", 0.4717, 0.7323, 0.8969], ["O", 0.7139, 0.7644, 0.9202], ["O", 0.496, 0.9982, 0.6293], ["O", 0.3747, 0.9192, 0.7521], ["O", 0.9076, 0.4127, 0.7284], ["O", 0.9735, 0.9817, 0.9645], ["Zr", 0.7276, 0.2239, 0.7021], ["O", 0.1696, 0.9008, 0.8646], ["O", 0.663, 0.8428, 0.6286], ["O", 0.3406, 0.6865, 0.9656], ["O", 0.1592, 0.8419, 0.6307], ["O", 0.0195, 0.5239, 0.6287], ["O", 0.1647, 0.3315, 0.6311], ["O", 0.6559, 0.338, 0.9618], ["O", 0.8553, 0.5664, 0.9128], ["O", 0.8345, 0.1735, 0.8448], ["O", 0.0632, 0.0807, 0.8424], ["O", 0.4933, 0.4467, 0.682], ["Zr", 0.8426, 0.0033, 0.937], ["O", 0.1662, 0.2784, 0.688], ["O", 0.4656, 0.616, 0.8435], ["Zr", 0.5537, 0.8779, 0.6601], ["O", 0.5843, 0.5501, 0.8867], ["O", 0.4866, 0.0094, 0.9659], ["O", 0.5244, 0.1556, 0.6872], ["Zr", 0.0828, 0.395, 0.7161], ["Zr", 0.0267, 0.6684, 0.9394], ["O", 0.0476, 0.7074, 0.7498], ["Zr", 0.5086, 0.0905, 0.7736], ["O", 0.8114, 0.7404, 0.8506], ["Zr", 0.4839, 0.688, 0.939], ["O", 0.4939, 0.3276, 0.9164], ["O", 0.3212, 0.4893, 0.9213], ["P", 0.8271, 0.2014, 0.8117], ["O", 0.9957, 0.9997, 0.6293], ["P", 0.8025, 0.605, 0.8367], ["O", 0.7809, 0.6884, 0.6834], ["O", 0.8404, 0.6584, 0.9634], ["O", 0.3365, 0.1755, 0.9625], ["P", 0.4008, 0.3471, 0.7584], ["O", 0.7154, 0.0479, 0.6799], ["O", 0.9383, 0.9931, 0.6833], ["Zr", 0.9607, 0.1683, 0.659], ["P", 0.2705, 0.9096, 0.8895], ["Zr", 0.0447, 0.5248, 0.8372], ["O", 0.3432, 0.1643, 0.6296], ["Zr", 0.6416, 0.0757, 0.8733], ["O", 0.8369, 0.1494, 0.9632], ["Zr", 0.6147, 0.6503, 0.7128], ["O", 0.215, 0.553, 0.7431], ["O", 0.678, 0.1817, 0.8049], ["O", 0.1501, 0.8325, 0.9657], ["O", 0.0897, 0.3911, 0.8646], ["O", 0.7287, 0.7624, 0.7877], ["Zr", 0.2091, 0.0271, 0.8281], ["Zr", 0.2654, 0.2764, 0.9304], ["Zr", 0.6763, 0.5353, 0.9286], ["O", 0.9294, 0.3108, 0.6807], ["O", 0.055, 0.1444, 0.9151], ["Zr", 0.9737, 0.8475, 0.661], ["O", 0.3934, 0.4124, 0.7877], ["O", 0.6362, 0.0902, 0.9155], ["O", 0.8757, 0.538, 0.8551], ["O", 0.8065, 0.0055, 0.8889], ["O", 0.8877, 0.6392, 0.8081], ["Zr", 0.2354, 0.7185, 0.765], ["O", 0.0128, 0.5133, 0.9641], ["O", 0.0319, 0.7025, 0.682], ["O", 0.6093, 0.2419, 0.869], ["O", 0.9495, 0.3591, 0.807], ["O", 0.6003, 0.8948, 0.8476], ["O", 0.775, 0.6385, 0.7397], ["O", 0.8484, 0.0957, 0.7926], ["O", 0.6746, 0.1176, 0.7439], ["Zr", 0.9256, 0.7822, 0.7734], ["O", 0.6679, 0.3515, 0.6284], ["Zr", 0.535, 0.6206, 0.802], ["O", 0.1803, 0.3216, 0.9644], ["Zr", 0.4969, 0.3412, 0.8663], ["O", 0.6527, 0.8317, 0.7312], ["O", 0.3759, 0.2198, 0.8337], ["Zr", 0.1684, 0.6669, 0.6566], ["O", 0.6569, 0.8515, 0.9653], ["O", 0.2047, 0.5358, 0.6821], ["O", 0.1906, 0.7712, 0.9076], ["O", 0.4084, 0.9303, 0.8732], ["O", 0.3221, 0.0451, 0.9085], ["Zr", 0.6634, 0.7717, 0.8759], ["Zr", 0.5127, 0.1542, 0.9366], ["O", 0.4983, 0.5012, 0.6286], ["Zr", 0.8956, 0.5881, 0.7155], ["O", 0.4359, 0.7323, 0.7923], ["Zr", 0.3917, 0.8032, 0.8314], ["O", 0.7441, 0.4229, 0.6893], ["O", 0.957, 0.9469, 0.7441], ["O", 0.8334, 0.6734, 0.6297], ["O", 0.4832, 0.262, 0.7622], ["O", 0.1773, 0.9982, 0.6851], ["O", 0.1062, 0.9351, 0.7922], ["O", 0.4993, 0.6856, 0.6796], ["O", 0.6397, 0.4965, 0.8308], ["O", 0.5194, 0.5314, 0.9624], ["Zr", 0.3423, 0.475, 0.6616], ["O", 0.3518, 0.8501, 0.6729], ["Zr", 0.7989, 0.0102, 0.7508], ["Zr", 0.3628, 0.0436, 0.6617], ["O", 0.3357, 0.6591, 0.6299], ["O", 0.2526, 0.24, 0.7455], ["O", 0.8417, 0.1662, 0.6267]]}, "structure_after_r2scan": {"lattice_angstrom": [[9.228, 5.328, 0.0], [-9.228, 5.328, 0.0], [0.0, 0.0, 46.179]], "sites_fractional": [["Si", 0.0008, 0.5008, 0.5936], ["Si", 0.1648, 0.8345, 0.5942], ["Si", 0.9984, 0.9987, 0.593], ["Si", 0.1655, 0.3316, 0.5941], ["Si", 0.3341, 0.6649, 0.5938], ["Si", 0.3342, 0.1659, 0.5945], ["Si", 0.4987, 0.4981, 0.5932], ["Si", 0.6664, 0.8336, 0.5936], ["Si", 0.4988, 0.9991, 0.5938], ["Si", 0.6665, 0.3333, 0.5931], ["Si", 0.8326, 0.6654, 0.5934], ["Si", 0.8334, 0.1655, 0.5927], ["C", 0.1684, 0.6688, 0.5805], ["C", 0.3322, 0.9992, 0.5804], ["C", 0.1667, 0.166, 0.5807], ["C", 0.332, 0.4981, 0.5804], ["C", 0.4991, 0.8324, 0.5801], ["C", 0.4989, 0.3323, 0.5798], ["C", 0.6659, 0.6656, 0.5803], ["C", 0.8329, 0.9985, 0.5794], ["C", 0.6658, 0.1658, 0.5803], ["C", 0.834, 0.5, 0.5799], ["C", 0.9988, 0.8324, 0.5802], ["C", 0.0008, 0.3339, 0.5801], ["Si", 0.1674, 0.6676, 0.5393], ["Si", 0.333, 0.9996, 0.5393], ["Si", 0.1668, 0.1667, 0.5393], ["Si", 0.3328, 0.4994, 0.5391], ["Si", 0.4996, 0.8331, 0.5391], ["Si", 0.4995, 0.3329, 0.539], ["Si", 0.6665, 0.6664, 0.5391], ["Si", 0.8332, 0.9995, 0.5388], ["Si", 0.6663, 0.1664, 0.5391], ["Si", 0.8335, 0.5, 0.539], ["Si", 0.9997, 0.833, 0.539], ["Si", 0.0004, 0.3335, 0.5391], ["C", 0.1667, 0.5, 0.5254], ["C", 0.3333, 0.8333, 0.5254], ["C", 0.1667, 1.0, 0.5254], ["C", 0.3333, 0.3333, 0.5254], ["C", 0.5, 0.6667, 0.5254], ["C", 0.5, 0.1667, 0.5254], ["C", 0.6667, 0.5, 0.5254], ["C", 0.8333, 0.8333, 0.5254], ["C", 0.6667, 1.0, 0.5254], ["C", 0.8333, 0.3333, 0.5254], ["C", 0.0, 0.6667, 0.5254], ["C", 0.0, 0.1667, 0.5254], ["Si", 0.1667, 0.5, 0.4844], ["Si", 0.3333, 0.8333, 0.4844], ["Si", 0.1667, 1.0, 0.4844], ["Si", 0.3333, 0.3333, 0.4844], ["Si", 0.5, 0.6667, 0.4844], ["Si", 0.5, 0.1667, 0.4844], ["Si", 0.6667, 0.5, 0.4844], ["Si", 0.8333, 0.8333, 0.4844], ["Si", 0.6667, 1.0, 0.4844], ["Si", 0.8333, 0.3333, 0.4844], ["Si", 0.0, 0.6667, 0.4844], ["Si", 0.0, 0.1667, 0.4844], ["C", 0.1667, 0.6667, 0.4707], ["C", 0.3333, 0.0, 0.4707], ["C", 0.1667, 0.1667, 0.4707], ["C", 0.3333, 0.5, 0.4707], ["C", 0.5, 0.8333, 0.4707], ["C", 0.5, 0.3333, 0.4707], ["C", 0.6667, 0.6667, 0.4707], ["C", 0.8333, 0.0, 0.4707], ["C", 0.6667, 0.1667, 0.4707], ["C", 0.8333, 0.5, 0.4707], ["C", 0.0, 0.8333, 0.4707], ["C", 0.0, 0.3333, 0.4707], ["Si", 0.1667, 0.6667, 0.4298], ["Si", 0.3333, 0.0, 0.4298], ["Si", 0.1667, 0.1667, 0.4298], ["Si", 0.3333, 0.5, 0.4298], ["Si", 0.5, 0.8333, 0.4298], ["Si", 0.5, 0.3333, 0.4298], ["Si", 0.6667, 0.6667, 0.4298], ["Si", 0.8333, 0.0, 0.4298], ["Si", 0.6667, 0.1667, 0.4298], ["Si", 0.8333, 0.5, 0.4298], ["Si", 0.0, 0.8333, 0.4298], ["Si", 0.0, 0.3333, 0.4298], ["C", 1.0, 0.5, 0.4163], ["C", 0.1667, 0.8333, 0.4163], ["C", 0.0, 0.0, 0.4163], ["C", 0.1667, 0.3333, 0.4163], ["C", 0.3333, 0.6667, 0.4163], ["C", 0.3333, 0.1667, 0.4163], ["C", 0.5, 0.5, 0.4163], ["C", 0.6667, 0.8333, 0.4163], ["C", 0.5, 1.0, 0.4163], ["C", 0.6667, 0.3333, 0.4163], ["C", 0.8333, 0.6667, 0.4163], ["C", 0.8333, 0.1667, 0.4163], ["Si", 1.0, 0.5, 0.3753], ["Si", 0.1667, 0.8333, 0.3753], ["Si", 0.0, 0.0, 0.3753], ["Si", 0.1667, 0.3333, 0.3753], ["Si", 0.3333, 0.6667, 0.3753], ["Si", 0.3333, 0.1667, 0.3753], ["Si", 0.5, 0.5, 0.3753], ["Si", 0.6667, 0.8333, 0.3753], ["Si", 0.5, 1.0, 0.3753], ["Si", 0.6667, 0.3333, 0.3753], ["Si", 0.8333, 0.6667, 0.3753], ["Si", 0.8333, 0.1667, 0.3753], ["C", 0.1667, 0.6667, 0.3617], ["C", 0.3333, 0.0, 0.3617], ["C", 0.1667, 0.1667, 0.3617], ["C", 0.3333, 0.5, 0.3617], ["C", 0.5, 0.8333, 0.3617], ["C", 0.5, 0.3333, 0.3617], ["C", 0.6667, 0.6667, 0.3617], ["C", 0.8333, 0.0, 0.3617], ["C", 0.6667, 0.1667, 0.3617], ["C", 0.8333, 0.5, 0.3617], ["C", 0.0, 0.8333, 0.3617], ["C", 0.0, 0.3333, 0.3617], ["H", 0.1667, 0.6667, 0.3385], ["H", 0.3333, 0.0, 0.3385], ["H", 0.1667, 0.1667, 0.3385], ["H", 0.3333, 0.5, 0.3385], ["H", 0.5, 0.8333, 0.3385], ["H", 0.5, 0.3333, 0.3385], ["H", 0.6667, 0.6667, 0.3385], ["H", 0.8333, 0.0, 0.3385], ["H", 0.6667, 0.1667, 0.3385], ["H", 0.8333, 0.5, 0.3385], ["H", 0.0, 0.8333, 0.3385], ["H", 0.0, 0.3333, 0.3385], ["Si", 0.003, 0.4996, 0.0004], ["Si", 0.165, 0.8343, 0.0004], ["Si", 0.9947, 0.9965, 0.9996], ["Si", 0.1682, 0.3311, 0.9997], ["Si", 0.3332, 0.6689, 0.0004], ["Si", 0.3318, 0.1661, 0.9984], ["Si", 0.5016, 0.5037, 0.9996], ["Si", 0.6663, 0.8365, 0.9998], ["Si", 0.4978, 0.0012, 0.0003], ["Si", 0.6665, 0.3325, 0.9989], ["Si", 0.8363, 0.6661, 0.0003], ["Si", 0.8348, 0.167, 1.0], ["C", 0.1671, 0.6678, 0.0138], ["C", 0.3319, 0.0012, 0.0134], ["C", 0.1651, 0.1632, 0.013], ["C", 0.3341, 0.5009, 0.0131], ["C", 0.5, 0.8351, 0.0136], ["C", 0.4999, 0.3345, 0.0122], ["C", 0.6689, 0.669, 0.0128], ["C", 0.8316, 0.0002, 0.014], ["C", 0.6674, 0.1679, 0.013], ["C", 0.8334, 0.4977, 0.0132], ["C", 0.9987, 0.8332, 0.0138], ["C", 0.002, 0.3332, 0.0131], ["Si", 0.1669, 0.6669, 0.0545], ["Si", 0.3326, 0.0003, 0.0543], ["Si", 0.1663, 0.1655, 0.054], ["Si", 0.3334, 0.5, 0.0542], ["Si", 0.5001, 0.8339, 0.0544], ["Si", 0.4997, 0.3334, 0.0539], ["Si", 0.6672, 0.6673, 0.0542], ["Si", 0.8328, 0.9998, 0.0545], ["Si", 0.6669, 0.1671, 0.0542], ["Si", 0.8331, 0.4991, 0.0543], ["Si", 0.9996, 0.8334, 0.0545], ["Si", 0.0004, 0.3331, 0.0543], ["C", 0.1667, 0.5, 0.068], ["C", 0.3333, 0.8333, 0.068], ["C", 0.1667, 1.0, 0.068], ["C", 0.3333, 0.3333, 0.068], ["C", 0.5, 0.6667, 0.068], ["C", 0.5, 0.1667, 0.068], ["C", 0.6667, 0.5, 0.068], ["C", 0.8333, 0.8333, 0.068], ["C", 0.6667, 1.0, 0.068], ["C", 0.8333, 0.3333, 0.068], ["C", 0.0, 0.6667, 0.068], ["C", 0.0, 0.1667, 0.068], ["Si", 0.1667, 0.5, 0.109], ["Si", 0.3333, 0.8333, 0.109], ["Si", 0.1667, 1.0, 0.109], ["Si", 0.3333, 0.3333, 0.109], ["Si", 0.5, 0.6667, 0.109], ["Si", 0.5, 0.1667, 0.109], ["Si", 0.6667, 0.5, 0.109], ["Si", 0.8333, 0.8333, 0.109], ["Si", 0.6667, 1.0, 0.109], ["Si", 0.8333, 0.3333, 0.109], ["Si", 0.0, 0.6667, 0.109], ["Si", 0.0, 0.1667, 0.109], ["C", 0.1667, 0.6667, 0.1227], ["C", 0.3333, 0.0, 0.1227], ["C", 0.1667, 0.1667, 0.1227], ["C", 0.3333, 0.5, 0.1227], ["C", 0.5, 0.8333, 0.1227], ["C", 0.5, 0.3333, 0.1227], ["C", 0.6667, 0.6667, 0.1227], ["C", 0.8333, 0.0, 0.1227], ["C", 0.6667, 0.1667, 0.1227], ["C", 0.8333, 0.5, 0.1227], ["C", 0.0, 0.8333, 0.1227], ["C", 0.0, 0.3333, 0.1227], ["Si", 0.1667, 0.6667, 0.1636], ["Si", 0.3333, 0.0, 0.1636], ["Si", 0.1667, 0.1667, 0.1636], ["Si", 0.3333, 0.5, 0.1636], ["Si", 0.5, 0.8333, 0.1636], ["Si", 0.5, 0.3333, 0.1636], ["Si", 0.6667, 0.6667, 0.1636], ["Si", 0.8333, 0.0, 0.1636], ["Si", 0.6667, 0.1667, 0.1636], ["Si", 0.8333, 0.5, 0.1636], ["Si", 0.0, 0.8333, 0.1636], ["Si", 0.0, 0.3333, 0.1636], ["C", 1.0, 0.5, 0.1771], ["C", 0.1667, 0.8333, 0.1771], ["C", 0.0, 0.0, 0.1771], ["C", 0.1667, 0.3333, 0.1771], ["C", 0.3333, 0.6667, 0.1771], ["C", 0.3333, 0.1667, 0.1771], ["C", 0.5, 0.5, 0.1771], ["C", 0.6667, 0.8333, 0.1771], ["C", 0.5, 1.0, 0.1771], ["C", 0.6667, 0.3333, 0.1771], ["C", 0.8333, 0.6667, 0.1771], ["C", 0.8333, 0.1667, 0.1771], ["Si", 1.0, 0.5, 0.2181], ["Si", 0.1667, 0.8333, 0.2181], ["Si", 0.0, 0.0, 0.2181], ["Si", 0.1667, 0.3333, 0.2181], ["Si", 0.3333, 0.6667, 0.2181], ["Si", 0.3333, 0.1667, 0.2181], ["Si", 0.5, 0.5, 0.2181], ["Si", 0.6667, 0.8333, 0.2181], ["Si", 0.5, 1.0, 0.2181], ["Si", 0.6667, 0.3333, 0.2181], ["Si", 0.8333, 0.6667, 0.2181], ["Si", 0.8333, 0.1667, 0.2181], ["C", 0.1667, 0.6667, 0.2318], ["C", 0.3333, 0.0, 0.2318], ["C", 0.1667, 0.1667, 0.2318], ["C", 0.3333, 0.5, 0.2318], ["C", 0.5, 0.8333, 0.2318], ["C", 0.5, 0.3333, 0.2318], ["C", 0.6667, 0.6667, 0.2318], ["C", 0.8333, 0.0, 0.2318], ["C", 0.6667, 0.1667, 0.2318], ["C", 0.8333, 0.5, 0.2318], ["C", 0.0, 0.8333, 0.2318], ["C", 0.0, 0.3333, 0.2318], ["H", 0.1667, 0.6667, 0.2549], ["H", 0.3333, 0.0, 0.2549], ["H", 0.1667, 0.1667, 0.2549], ["H", 0.3333, 0.5, 0.2549], ["H", 0.5, 0.8333, 0.2549], ["H", 0.5, 0.3333, 0.2549], ["H", 0.6667, 0.6667, 0.2549], ["H", 0.8333, 0.0, 0.2549], ["H", 0.6667, 0.1667, 0.2549], ["H", 0.8333, 0.5, 0.2549], ["H", 0.0, 0.8333, 0.2549], ["H", 0.0, 0.3333, 0.2549], ["Zr", 0.3245, 0.4986, 0.8766], ["O", 0.3757, 0.9455, 0.8097], ["O", 0.4869, 0.4897, 0.7457], ["O", 0.1811, 0.6409, 0.8041], ["O", 0.2673, 0.2711, 0.8831], ["O", 0.971, 0.1672, 0.7326], ["Zr", 0.6662, 0.4851, 0.6558], ["Zr", 0.0263, 0.1526, 0.872], ["Zr", 0.1037, 0.0848, 0.7156], ["O", 0.2543, 0.633, 0.8563], ["O", 0.4734, 0.7154, 0.8941], ["O", 0.6793, 0.6924, 0.9164], ["O", 0.4918, 0.9929, 0.6295], ["O", 0.3575, 0.9254, 0.7502], ["O", 0.9005, 0.3968, 0.728], ["O", 0.9688, 0.9839, 0.9645], ["Zr", 0.714, 0.2031, 0.7027], ["O", 0.1685, 0.8741, 0.8675], ["O", 0.6619, 0.8372, 0.6288], ["O", 0.344, 0.6767, 0.9649], ["O", 0.1548, 0.8363, 0.6307], ["O", 0.0147, 0.5152, 0.6287], ["O", 0.1664, 0.3274, 0.6306], ["O", 0.6594, 0.3307, 0.9623], ["O", 0.8583, 0.5535, 0.9137], ["O", 0.8358, 0.1595, 0.847], ["O", 0.0598, 0.0451, 0.8436], ["O", 0.4937, 0.4415, 0.6838], ["Zr", 0.8386, 0.0176, 0.9379], ["O", 0.1706, 0.2723, 0.6883], ["O", 0.4765, 0.6297, 0.8296], ["Zr", 0.541, 0.8622, 0.6593], ["O", 0.5196, 0.5111, 0.8729], ["O", 0.4932, 0.0139, 0.9653], ["O", 0.514, 0.1518, 0.6881], ["Zr", 0.0743, 0.3786, 0.7167], ["Zr", 0.0344, 0.6605, 0.9395], ["O", 0.0386, 0.6899, 0.7486], ["Zr", 0.5055, 0.0764, 0.7739], ["O", 0.7902, 0.6926, 0.8498], ["Zr", 0.4831, 0.6742, 0.9372], ["O", 0.4981, 0.3294, 0.9178], ["O", 0.3193, 0.4772, 0.9199], ["P", 0.8183, 0.1777, 0.8134], ["O", 0.9954, 0.9955, 0.6291], ["P", 0.7948, 0.564, 0.8357], ["O", 0.7778, 0.6819, 0.6831], ["O", 0.8441, 0.6525, 0.9645], ["O", 0.3367, 0.1714, 0.9623], ["P", 0.4015, 0.3381, 0.7615], ["O", 0.6801, 0.0201, 0.6833], ["O", 0.9395, 0.9925, 0.6832], ["Zr", 0.9813, 0.1691, 0.6566], ["P", 0.2793, 0.8884, 0.8905], ["Zr", 0.0656, 0.5011, 0.8345], ["O", 0.3393, 0.1604, 0.6299], ["Zr", 0.6494, 0.049, 0.8766], ["O", 0.8387, 0.1605, 0.9645], ["Zr", 0.6111, 0.637, 0.7119], ["O", 0.2126, 0.5496, 0.7414], ["O", 0.6641, 0.1475, 0.8085], ["O", 0.1501, 0.8268, 0.9653], ["O", 0.1067, 0.3646, 0.8599], ["O", 0.7374, 0.7884, 0.7825], ["Zr", 0.2029, 0.9884, 0.8299], ["Zr", 0.2599, 0.2671, 0.9322], ["Zr", 0.6858, 0.519, 0.9343], ["O", 0.9175, 0.275, 0.6826], ["O", 0.0438, 0.1475, 0.9166], ["Zr", 0.9714, 0.842, 0.6608], ["O", 0.3817, 0.393, 0.7908], ["O", 0.6526, 0.0488, 0.9197], ["O", 0.9281, 0.5617, 0.8484], ["O", 0.8062, 0.9723, 0.8891], ["O", 0.8154, 0.5897, 0.8029], ["Zr", 0.2342, 0.7184, 0.7629], ["O", 0.0121, 0.5064, 0.9647], ["O", 0.0265, 0.6936, 0.6814], ["O", 0.6018, 0.2064, 0.8851], ["O", 0.9338, 0.335, 0.8067], ["O", 0.6088, 0.8851, 0.8475], ["O", 0.767, 0.6193, 0.7385], ["O", 0.8442, 0.0743, 0.7949], ["O", 0.6717, 0.0999, 0.7458], ["Zr", 0.9153, 0.7593, 0.7727], ["O", 0.665, 0.3442, 0.6282], ["Zr", 0.5294, 0.6333, 0.7885], ["O", 0.1786, 0.3216, 0.9649], ["Zr", 0.4873, 0.3034, 0.8699], ["O", 0.6468, 0.8153, 0.7309], ["O", 0.3736, 0.176, 0.8378], ["Zr", 0.1631, 0.6578, 0.6563], ["O", 0.6617, 0.8408, 0.9634], ["O", 0.19, 0.5187, 0.6811], ["O", 0.2086, 0.7514, 0.9091], ["O", 0.4137, 0.9127, 0.8725], ["O", 0.3303, 0.0243, 0.9095], ["Zr", 0.6577, 0.7447, 0.8727], ["Zr", 0.5289, 0.1498, 0.9337], ["O", 0.4958, 0.4941, 0.6293], ["Zr", 0.8915, 0.5734, 0.7145], ["O", 0.4475, 0.7599, 0.7836], ["Zr", 0.404, 0.7866, 0.8296], ["O", 0.7441, 0.4115, 0.6877], ["O", 0.9604, 0.9308, 0.7439], ["O", 0.8312, 0.6664, 0.6296], ["O", 0.4896, 0.2588, 0.7645], ["O", 0.1724, 0.9888, 0.6846], ["O", 0.0904, 0.8851, 0.795], ["O", 0.4871, 0.6718, 0.6802], ["O", 0.6606, 0.419, 0.8413], ["O", 0.5151, 0.5226, 0.9633], ["Zr", 0.3399, 0.4666, 0.6624], ["O", 0.343, 0.8411, 0.6728], ["Zr", 0.7959, 0.9859, 0.7531], ["Zr", 0.3592, 0.0368, 0.6613], ["O", 0.3349, 0.6566, 0.6301], ["O", 0.264, 0.2367, 0.7446], ["O", 0.8435, 0.1611, 0.6276]]}, "definitions": "The barrier for holes is the channel's valence edge less the insulator's, and that for electrons is the insulator's conduction edge less the channel's. By our own rule, the glass's valence edge passes over one filled level for every 20 anions, which in oxides usually puts it 0.2 to 0.7 eV under the highest, and with nitrogen can put it further. Its conduction edge passes over up to as many empty levels that are spread over fewer than ten atoms.", "run_times": ["r²SCAN and HSE06 on the channel's crystal (8 atoms): 8 s on 16 vCPUs (Intel Xeon).", "melt, quench and vibrations of the glass with PET-MAD, 6 runs (107 atoms): 3,050 to 3,135 s each on 4 vCPUs (AMD EPYC).", "r²SCAN relaxation of the glass in the DFT code, 6 runs (107 atoms): 244 to 1,217 s each on 16 vCPUs (AMD EPYC, Intel Xeon).", "levels of the glass in the DFT code, once with HSE06 and twice with dielectric-dependent PBE0, 6 runs (107 atoms): 232 to 484 s each on 16 vCPUs (AMD EPYC, Intel Xeon).", "melt and quench of the insulator on the channel with PET-MAD, 10 runs (287 atoms): 834 to 2,010 s each on 16 vCPUs (AMD EPYC, Intel Xeon).", "r²SCAN relaxation of the stack in the DFT code, 10 runs (383 atoms): 207 to 511 s each on 16 vCPUs (AMD EPYC, Intel Xeon)."]}